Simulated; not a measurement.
{"series": "Guests in place of Co at the Σ9 (221)[1-10] symmetric tilt boundary of CoAl (CsCl type)", "what_changes": "the guest", "about": "These values are gathered from the members' own records, and the series may have further members that aren't given here. A pair of members is compared in the methods that have both. The methods disagree on it if two put it in opposite orders, each by more than any stated margin, and it's otherwise too close to tell if one is within that margin. Signs are counted likewise. A percentage is null where the mean size is within the margin. Agreement between methods doesn't show that they're right.", "quantities": [{"quantity": "segregation energy, in eV: the guest's lowest form at the boundary less its lowest in the bulk, so negative where it's bound", "methods_and_checks": [{"for": ["Al in place of Co", "Si in place of Co", "P in place of Co", "S in place of Co", "Cu in place of Co"], "about": "A guest is kept to its named sort of site, in the bulk too, though it may prefer another. In our tests on 6 cases in conducting compounds, twice the area moved the lowest segregation energy by 0.03 eV on average (3% of the mean size, and at most 0.05 eV), and the change in the work of separation by 0.02 eV on average (2% of the mean size, and at most 0.03 eV). Harder searches on other potentials found a form over 0.05 eV lower, in the bulk or at the boundary, in 1 of 20 random cases, and on the faces in 1 of 20. The wider cells were of NiAl, RuAl and TiN, the searches were in those, ZrN and TaN, and neither had a silicide or an antisite. Too few measurements could be compared to pass or fail our segregation energies in conducting compounds. Against the only one, a loosely measured free energy in NiAl, r²SCAN bound the guest too strongly, by 438% of the measured size."}, {"for": ["Cl in place of Co"], "about": "A guest is kept to its named sort of site, in the bulk too, though it may prefer another. In our tests on 6 cases in conducting compounds, twice the area moved the lowest segregation energy by 0.03 eV on average (3% of the mean size, and at most 0.05 eV), and the change in the work of separation by 0.02 eV on average (2% of the mean size, and at most 0.03 eV). Harder searches on other potentials found a form over 0.05 eV lower, in the bulk or at the boundary, in 1 of 20 random cases, and on the faces in 1 of 20. The wider cells were of NiAl, RuAl and TiN, the searches were in those, ZrN and TaN, and neither had a silicide or an antisite. Too few measurements could be compared to pass or fail our segregation energies in conducting compounds. Against the only one, a loosely measured free energy in NiAl, r²SCAN bound the guest too strongly, by 438% of the measured size."}], "members": [{"member": "Al in place of Co"}, {"member": "Si in place of Co"}, {"member": "P in place of Co"}, {"member": "S in place of Co"}, {"member": "Cl in place of Co"}, {"member": "Cu in place of Co"}]}, {"quantity": "change in the ideal work of separation, in eV for each guest, when the boundary is parted into two free faces, with the guest in its lowest form on or just under either face", "methods_and_checks": ["A guest is kept to its named sort of site, in the bulk too, though it may prefer another. In our tests on 6 cases in conducting compounds, twice the area moved the lowest segregation energy by 0.03 eV on average (3% of the mean size, and at most 0.05 eV), and the change in the work of separation by 0.02 eV on average (2% of the mean size, and at most 0.03 eV). Harder searches on other potentials found a form over 0.05 eV lower, in the bulk or at the boundary, in 1 of 20 random cases, and on the faces in 1 of 20. The wider cells were of NiAl, RuAl and TiN, the searches were in those, ZrN and TaN, and neither had a silicide or an antisite. Too few measurements could be compared to pass or fail our changes to cohesion in conducting compounds. r²SCAN had the right sign for 0 of 2 guests that mechanical tests find to strengthen NiAl's boundaries, or for 2 of 2 with the guest left where the cut finds it. No other compound was checked."], "members": [{"member": "Al in place of Co"}, {"member": "Si in place of Co"}, {"member": "P in place of Co"}, {"member": "S in place of Co"}, {"member": "Cl in place of Co"}, {"member": "Cu in place of Co"}]}]}